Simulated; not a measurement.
{"formula": "Cs2BaNpO5", "space_group": "Immm", "property": "magnetic ground state among collinear orders", "method": {"name": "r²SCAN+U (U = 1 eV on Np)", "program": "dft", "known_error": "Our tests don't give its error for the magnetic order of a compound of Np or Pu, and it can choose the wrong order, or give one to a crystal that really has none."}, "notes": ["The moments are spins alone, and a site's is that within a sphere whose radius is about 0.4 of its atom's shortest bond.", "A label such as O2 counts that element's sites, in the structure's order.", "The values with spin–orbit coupling rest on a further run, with no atom moved and the spins started along c. All the others leave it out. A small change in an actinide's spin doesn't show that the coupling matters little.", "The moments on neptunium are the spins alone, without the orbital moment, which opposes the spin and is usually as large or larger. The real moments on neptunium, and their order, may be quite different, or they may vanish.", "With spin–orbit coupling a gap in r²SCAN+U is usually too narrow, so it needn't be nearer the real one than the gap without."], "caution": "Some of these results are doubtful; see the notes after them.", "structure": {"cell": {"a": 4.289, "b": 6.134, "c": 14.195}, "sites": [["Cs", "4i", 0, 0, 0.2802], ["Ba", "2b", 0, 0.5, 0.5], ["Np", "2d", 0.5, 0, 0.5], ["O", "2c", 0.5, 0.5, 0], ["O", "8l", 0, 0.2607, 0.0984]], "relaxed_in": "r²SCAN+U (U = 1 eV on Np)", "starting_structure": "a calculated one from the Alexandria database"}, "values": {"magnetic_order": "antiferromagnetic", "kind_of_order_is_decided_in_this_method": true, "net_moment_μB_per_formula_unit": 0.0, "site_moments_μB": {"Np": [1.04, -1.04], "O2": [0.06, -0.06]}, "with_spin_orbit": {"sizes_of_spin_moments_μB": {"Np": 0.97}}, "without_it_on_the_same_k_points": {"sizes_of_spin_moments_μB": {"Np": 1.04}}, "list_of_orders": [{"order": "the ground state's order (spins opposed in all of the Np–Np pairs at 4.29 Å, all at 6.13 Å and half at 8.02 Å)", "energy_meV_per_magnetic_atom": -5.9}, {"order": "spins opposed in all of the Np–Np pairs at 4.29 Å, none at 6.13 Å and half at 8.02 Å", "energy_meV_per_magnetic_atom": -5.8}, {"order": "spins opposed in none of the Np–Np pairs at 4.29 Å, all at 6.13 Å and half at 8.02 Å", "energy_meV_per_magnetic_atom": -0.2}, {"order": "spins opposed in none of the Np–Np pairs at 4.29 Å, none at 6.13 Å and all at 8.02 Å", "energy_meV_per_magnetic_atom": -0.1}, {"order": "parallel spins", "energy_meV_per_magnetic_atom": 0}]}, "ground_state": {"method": "r²SCAN+U", "program": "dft", "energy_above_hull_meV_per_atom": 30}, "notes_on_the_results": {"notes": ["By their coarse meshes of k-points, the list's energies can be several meV off.", "Spins are opposed in all of the Np–Np pairs at 4.29 Å and in all at 6.13 Å. The spins form alternating (110) layers, 3.5 Å apart. The pairs that O bridges at over 140° are Np–O–Np at 4.29 Å (180°), all opposed.", "This is the lowest state found from six collinear starts. The list's distances and energies, per Np, are from rougher runs with fewer k-points, on the structure relaxed from parallel spins. With the full k-points, and relaxed only where that promised a gain, this state lies 6.0 meV per Np below parallel spins. Relaxing this order promised next to no gain, so its structure is the one to which the parallel start relaxed. The list leaves out the state without moments, which lies at +898.", "The electrons with a U may settle in several states, and this is the lowest that a search found in this cell."]}}